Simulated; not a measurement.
{"formula": "Ba3TeS2", "space_group": "P-3m1", "property": "surface energy and band edges", "of": {"face": "(1 0 -1 0)", "termination": "Ba (out of BaS), with S (out of BaS) at 1.34 Å and BaTe at 2.69 Å beneath it as cut"}, "method": {"name": "r²SCAN+rVV10 on a slab, with HSE06 for the band edges that are marked so", "program": "dft", "known_error": "In our tests on ten faces, ionisation energies were on average 0.4 eV off in HSE06 and 0.8 in r²SCAN, and up to 1.1 and 1.7 too low (MgO), and seven faces' affinities 0.3 and 0.4 eV off on average, and up to 0.9 and 1.2; the surface energy is untested."}, "notes": ["The band edges are the crystal's own, and leave out the face's states in the gap.", "The cut isn't flat, but goes round some atoms.", "The cut breaks 7.5 Ba–S (3.23 Å) and 7.5 Ba–Te (3.44 Å) bonds per nm², for the two new faces together.", "The slab is bare and stoichiometric. A learned potential (PET-OMat) chose its cut and starting positions, from which r²SCAN+rVV10 relaxed it, with its middle held. A reconstruction may have been missed.", "The remaining notes are on the crystal's structure and ground state.", "The gap in r²SCAN+rVV10 is typically 20 to 30% too narrow, by our tests.", "With spin–orbit coupling a gap in r²SCAN+rVV10 is usually too narrow, so it needn't be nearer the real one than the gap without."], "caution": "Some of these results are doubtful; see the notes after them.", "structure": {"cell": {"a": 4.654, "c": 11.467}, "sites": [["Ba", "1a", 0, 0, 0], ["Ba", "2d", "1/3", "2/3", 0.3124], ["Te", "1b", 0, 0, 0.5], ["S", "2d", "1/3", "2/3", 0.8436]], "relaxed_in": "r²SCAN+rVV10", "starting_structure": "a calculated one from the Open Quantum Materials Database", "slab": {"atoms": 36, "thickness_A": 24.2, "surface_cell": {"a": 4.65, "b": 11.47, "gamma": 90.0}}}, "values": {"surface_energy_J_per_m2": 0.85, "ionisation_energy_eV": 2.48, "electron_affinity_eV": 0.66, "ionisation_energy_hse06_eV": 2.68, "electron_affinity_hse06_eV": 0.4, "gap_at_face_eV": 1.19, "filled_surface_states_above_valence_top_eV": 0.34, "empty_surface_states_below_conduction_bottom_eV": 0.29, "tensile_surface_stress_averaged_over_directions_N_per_m": 0.1, "outer_atoms_move_out_from_slab_middle_A": {"Ba": -0.34}}, "ground_state": {"method": "r²SCAN+rVV10", "program": "dft", "energy_above_hull_meV_per_atom": 27, "magnetic_order": "none"}, "notes_on_the_results": {"notes": ["The lowest of the face's empty states lies only 0.95 eV under the vacuum level, and so may reach well outside the face.", "The values leave out spin–orbit coupling, which takes the crystal's gap from 1.82 to 1.59 eV, and can move both band edges.", "Another cut of this face gives 0.8 J/m²."]}, "run_times": {"this_property": ["The learned potential PET-OMat, first guess at the structure, which DFT may not use (6 atoms): 11 s on 4 vCPUs (AMD EPYC).", "The learned potential PET-OMat, screening and relaxations of candidate slabs, 3 runs (at most 128 atoms): from 34 s (1 face) to 2.7 min (14 faces) on 16 vCPUs, summing to 4.0 min.", "r²SCAN+rVV10 relaxation in a fixed cell, 10 runs (cell with vacuum): from 31 s (24 atoms, 8 k-points, 5 steps) to 1.7 min (72 atoms, 4 k-points, 5 steps) on 16 vCPUs, summing to 11 min.", "r²SCAN+rVV10 single point, 13 runs (cell with vacuum): from 19 s (24 atoms, 10 k-points) to 85 s (72 atoms, 6 k-points) on 16 vCPUs (Intel Xeon), summing to 9.9 min.", "r²SCAN+rVV10 single point, 6 runs: from 11 s (6 atoms, 60 k-points) to 45 s (24 atoms, 6 k-points, cell with vacuum) on 4 vCPUs (Intel Xeon), summing to 2.3 min.", "r²SCAN+rVV10 single point with band energies, 5 runs (cell with vacuum): from 63 s (36 atoms, 10 k-points, bands at 18 k-points) to 3.0 min (72 atoms, 6 k-points, bands at 14 k-points) on 16 vCPUs (Intel Xeon), summing to 11 min.", "r²SCAN+rVV10 single point with band energies (6 atoms, 50 k-points, bands at 1 k-point): 7 s on 4 vCPUs (Intel Xeon).", "HSE06 single point with band energies (6 atoms, 50 k-points, bands at 1 k-point): 14 s on 16 vCPUs (Intel Xeon).", "HSE06 single point, 5 runs (cell with vacuum): from 43 s (24 atoms, 6 k-points) to 3.8 min (48 atoms, 4 k-points) on 16 vCPUs (Intel Xeon), summing to 9.3 min.", "Together these used 12 vCPU-hours.", "These runs were for 5 cuts of its faces together."]}}